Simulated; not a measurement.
{"formula": "CaCu3Ga4", "space_group": "P4/mmm", "property": "relaxed structure and formation energy", "method": {"name": "r²SCAN", "program": "dft", "known_error": "On alloys and other crystals with few anions or none in our tests, it missed measured formation enthalpies by 0.05 eV per atom and volumes by 1.5% on average. Its competing phases and elements may have used any of our builds. Put on one zero, their energies agreed within 0.13 meV per atom in nine of ten, but about one magnetic run in fifty ended in another state."}, "notes": ["A learned potential took the relaxation's first steps, and DFT finished it. No distortion of lower symmetry was looked for, except any that an order of spins or orbitals brings, so the crystal may be unstable against one.", "The hull is built from a list of measured and predicted phases of these elements, in the same method. Most of those were relaxed by a learned potential and then loosely by DFT, which in a few left the potential's cell as it was.", "In our tests the cohesive energies of 22 transition metals missed by 0.4 eV per atom on average, and a compound carries its elements' errors in proportion.", "The states at the Fermi level are averaged over about 0.1 eV.", "A label such as Cu1 counts that element's sites, in the structure's order.", "The formation energy is relative to fcc Ca, fcc Cu and α-Ga.", "Our list of phases has no other structure of this formula, so none was compared."], "values": {"formation_energy_eV_per_atom": -0.236, "energy_above_hull_meV_per_atom": 75, "cohesive_energy_eV_per_atom": 3.38, "band_gap_eV": 0.0, "states_at_fermi_level_per_eV_per_atom": 0.36, "unenhanced_sommerfeld_coefficient_mJ_per_K2_per_mol_of_atoms": 0.84, "density_g_per_cm3": 6.29, "volume_Å3_per_atom": 16.82, "magnetic_order": "none", "dimensions_of_bonding": 3, "is_polar": false, "nearest_neighbours_Å": {"Cu–Cu": 2.42, "Cu–Ga": 2.48, "Ca–Cu": 3.13}, "neighbours": {"Ca": "8 Cu at 3.13 Å and 8 Ga at 3.32 Å", "Cu1": "8 Ga at 2.49 Å [cube]", "Cu2": "1 Cu at 2.42 Å, 4 Ga at 2.48 Å and 4 Ca at 3.13 Å", "Ga": "4 Cu (2 at 2.48 and 2 at 2.49 Å), 5 Ga (1 at 2.85 and 4 at 2.88 Å) and 2 Ca at 3.32 Å"}, "lowest_mixture_of_other_formulas": [{"formula": "CaCuGa3", "space_group": "Cmcm", "share_of_atoms": 0.536, "formation_energy_eV_per_atom": -0.424, "structure_is_from": "Alexandria"}, {"formula": "Cu9Ga4", "space_group": "P-43m", "share_of_atoms": 0.232, "formation_energy_eV_per_atom": -0.118, "structure_is_from": "the Materials Project"}, {"formula": "CaCu6Ga6", "space_group": "Immm", "share_of_atoms": 0.232, "formation_energy_eV_per_atom": -0.243, "structure_is_from": "Alexandria"}], "energy_above_that_mixture_meV_per_atom": 75}, "structure": {"cell": {"a": 4.078, "c": 8.095}, "sites": [["Ca", "1a", 0, 0, 0], ["Cu", "1b", 0, 0, 0.5], ["Cu", "2h", 0.5, 0.5, 0.1494], ["Ga", "4i", 0, 0.5, 0.3239]], "relaxed_in": "r²SCAN", "before_relaxation": {"source": "a calculated one from the Alexandria database", "space_group": "P4/mmm", "cell": {"a": 4.145, "c": 8.154}, "sites": [["Ca", "1a", 0, 0, 0], ["Cu", "1b", 0, 0, 0.5], ["Cu", "2h", 0.5, 0.5, 0.1502], ["Ga", "4i", 0, 0.5, 0.3233]]}}, "notes_on_the_results": {"notes": ["No lower state came from starting with parallel spins."]}, "run_times": {"relaxation_and_ground_state": ["The learned potential PET-MAD, first guess at the structure, which DFT may not use (8 atoms): 13 s on 4 vCPUs (Intel Xeon).", "r²SCAN single point, 5 runs (8 atoms): from 9 s (64 k-points, spin-polarised) to 17 s (648 k-points) on 4 vCPUs (AMD EPYC), summing to 64 s.", "r²SCAN relaxation (8 atoms, 294 k-points, 9 steps): 25 s on 4 vCPUs (AMD EPYC).", "r²SCAN relaxation (8 atoms, 648 k-points, 4 steps): 9 s on 16 vCPUs (AMD EPYC).", "r²SCAN single point with band energies (8 atoms, 384 k-points, bands at 160 k-points): 22 s on 4 vCPUs (AMD EPYC).", "Together these used 11 vCPU-minutes."]}}